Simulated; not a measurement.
{"formula": "Cs2U3PuO12", "space_group": "R-3m", "property": "relaxed structure and formation energy", "method": {"name": "r²SCAN", "program": "dft", "known_error": "On compounds of Pa to Cm in our tests, with or without rVV10, it missed over 50 measured formation enthalpies by 0.07 to 0.08 eV per atom and 147 volumes by 2.2% on average."}, "notes": ["A learned potential took the relaxation's first steps, and DFT finished it. No distortion of lower symmetry was looked for, except any that an order of spins or orbitals brings, so the crystal may be unstable against one.", "The values with spin–orbit coupling rest on a further run, with no atom moved and the spins started along c. All the others leave it out. With Pa to Cm we haven't tested the coupling's effect on the formation energy against measurement, and it can differ much between functionals and between programs.", "The hull is built from a list of measured and predicted phases of these elements, in the same method. Most of those were relaxed by a learned potential and then loosely by DFT, which in a few left the potential's cell as it was.", "In our tests the cohesive energies of Th to Cm missed by up to 1 eV per atom.", "The density takes Pu's mass number as 244.", "A label such as O1 counts that element's sites, in the structure's order.", "The formation energy is relative to bcc Cs, α-U, distorted δ-Pu (not its usual form, antiferromagnetic in r²SCAN, unlike the real metal) and O₂ molecules.", "Our list of phases has no other structure of this formula, so none was compared.", "A partly filled 5f shell has several states in r²SCAN, and a calculation can end in one that is up to 0.1 eV per atom above the lowest, with another gap and another ranking of the magnetic orders.", "The moments on plutonium are the spins alone, without the orbital moment, which opposes the spin and is usually as large or larger. The real moments on plutonium, and their order, may be quite different, or they may vanish.", "Uranium and plutonium have no stable isotopes, so this crystal is radioactive.", "Its two gaps alone don't show whether spin–orbit coupling has inverted the bands.", "With spin–orbit coupling a gap in r²SCAN is usually too narrow, unless the bands are inverted, so it needn't be nearer the real one than the gap without.", "r²SCAN can choose the wrong magnetic order, or give one to a crystal that really has none."], "caution": "Some of these results are doubtful; see the notes after them.", "values": {"formation_energy_eV_per_atom": -3.161, "energy_above_hull_meV_per_atom": 22, "cohesive_energy_eV_per_atom": 6.22, "band_gap_eV": 1.1, "gap_is_direct": false, "least_direct_gap_eV": 1.13, "density_g_per_cm3": 6.65, "volume_Å3_per_atom": 19.63, "magnetic_order": "ferromagnetic", "kind_of_order_is_decided_in_this_method": false, "net_moment_μB_per_formula_unit": 4.0, "formation_energy_with_spin_orbit_eV_per_atom": -3.215, "band_gap_with_spin_orbit_eV": 0.81, "dimensions_of_bonding": 3, "is_polar": false, "nearest_neighbours_Å": {"U–O": 2.01, "Pu–O": 2.22, "Cs–O": 3.46}, "neighbours": {"Cs": "18 O (6 at 3.46 to 3.51 and 12 at 3.94 to 4.10 Å)", "U": "6 O (2 at 2.01 and 4 at 2.11 Å) [UO₆ octahedron]", "Pu": "6 O at 2.22 Å [PuO₆ octahedron]", "O1": "2 U at 2.11 Å (141° apart) and 2 Cs at 3.46 and 3.94 Å", "O2": "1 U at 2.01 Å, 1 Pu at 2.22 Å and 3 Cs (1 at 3.51 and 2 at 4.03 Å)"}, "shortest_distances_of_other_pairs_Å": {"U–Pu": 3.95, "U–U": 3.98}, "lowest_mixture_of_other_formulas": [{"formula": "Cs4U5O17", "space_group": "Pbcn", "share_of_atoms": 0.722, "formation_energy_eV_per_atom": -3.082}, {"formula": "PuO2", "space_group": "Fm-3m", "share_of_atoms": 0.167, "formation_energy_eV_per_atom": -3.581, "structure_is_from": "the Materials Project"}, {"formula": "UO3", "space_group": "I4/mmm", "share_of_atoms": 0.111, "formation_energy_eV_per_atom": -3.24, "structure_is_from": "our own calculations"}], "energy_above_that_mixture_meV_per_atom": 22}, "structure": {"cell": {"a": 7.968, "c": 19.279}, "sites": [["Cs", "6c", 0, 0, 0.3785], ["U", "9d", 0.5, 0, 0.5], ["Pu", "3a", 0, 0, 0], ["O", "18h", 0.1268, 0.8732, 0.1862], ["O", "18h", 0.1318, 0.8682, 0.9344]], "relaxed_in": "r²SCAN", "before_relaxation": {"source": "a calculated one from the Alexandria database", "space_group": "R-3m", "cell": {"a": 8.017, "c": 19.262}, "sites": [["Cs", "6c", 0, 0, 0.3737], ["U", "9d", 0.5, 0, 0.5], ["Pu", "3a", 0, 0, 0], ["O", "18h", 0.1258, 0.8742, 0.1867], ["O", "18h", 0.1314, 0.8686, 0.9355]]}}, "notes_on_the_results": {"notes": ["Through its 6 O, U shares corners with 4 U (U–O–U 141°) and 2 Pu. Through its 6 O, Pu shares corners with 6 U. That count leaves out Cs.", "The magnetic order is undecided, since the lowest states are too close to rank with confidence. The spins lie 7.9 Å or more apart and hardly couple, so they would be paramagnetic at all but the lowest temperatures.", "The band gap is indirect, from the zone-boundary point k = (0.5, 0, 0.5) to the zone-boundary point k = (0, 0, 1.5). Both edges of the gap belong to the majority spin. The least direct gap within one spin lies at Γ. r²SCAN puts the filled 5f levels of plutonium too high and the empty ones too low, so the real gap may be much wider than r²SCAN's, as it was by 1.5 to 2 eV in our tests of three dioxides. Here k is in the reciprocal axes of the conventional cell."]}, "run_times": {"relaxation_and_ground_state": ["The learned potential PET-OMat, first guess at the structure, which DFT may not use (18 atoms): 10 s on 4 vCPUs (AMD EPYC).", "r²SCAN single point, 5 runs (spin-polarised): from 40 s (18 atoms, 32 k-points, light settings) to 70 s (36 atoms, 8 k-points, light settings) on 4 vCPUs (Intel Xeon), summing to 4.5 min.", "r²SCAN single point, 4 runs (spin-polarised): from 30 s (18 atoms, 5×5×5 k-mesh) to 86 s (36 atoms, 64 k-points) on 16 vCPUs (Intel Xeon), summing to 3.4 min.", "r²SCAN relaxation (18 atoms, 4×4×4 k-mesh, spin-polarised, 7 steps): 1.9 min on 16 vCPUs (Intel Xeon).", "r²SCAN single point with band energies, 2 runs (18 atoms, 128 k-points, spin-polarised): 38 s (bands at 39 k-points) and 40 s (bands at 20 k-points) on 16 vCPUs (Intel Xeon).", "r²SCAN single point with band energies (18 atoms, 16 k-points, bands at 10 k-points, spin-polarised): 48 s on 4 vCPUs (Intel Xeon).", "r²SCAN+SOC single point with band energies, 2 runs (18 atoms, 16 k-points): 97 s (bands at 10 k-points) and 6.4 min (with a search for the band edges over many further k-points) on 16 vCPUs (Intel Xeon).", "Together these used 4.3 vCPU-hours."]}}